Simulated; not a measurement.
{"formula": "ZrCuAl2", "space_group": "P4/mmm", "property": "electric field gradients and quadrupole couplings", "method": {"name": "r²SCAN", "program": "dft", "known_error": "In our tests on 74 crystals, 83 quadrupole couplings of various elements lay typically 10% from the measured ones, and within 25% four times in five, though small ones can be far off."}, "notes": ["The gradients are for atoms at rest. Vzz is the tensor's principal value of largest size. A coupling is the size of eQVzz/h, for the isotope's tabulated quadrupole moment Q (Stone, IAEA, INDC(NDS)-0833, 2021)."], "caution": "Some of these results are doubtful; see the notes after them.", "values": {"sites": {"Zr": {"Vzz_1e21_V_per_m2": 2.22, "asymmetry": 0.0, "isotope": "91Zr", "quadrupole_coupling_size_MHz": 9.43, "highest_NQR_line_MHz": 2.83}, "Cu": {"Vzz_1e21_V_per_m2": 3.42, "asymmetry": 0.0, "Vzz_axis": "along c", "isotope": "63Cu", "quadrupole_coupling_size_MHz": 18.2, "highest_NQR_line_MHz": 9.09}, "Al": {"Vzz_1e21_V_per_m2": 2.69, "asymmetry": 0.03, "isotope": "27Al", "quadrupole_coupling_size_MHz": 9.52, "highest_NQR_line_MHz": 2.86}}}, "structure": {"cell": {"a": 4.044, "c": 3.966}, "sites": [["Zr", "1a", 0, 0, 0], ["Cu", "1c", 0.5, 0.5, 0], ["Al", "2e", 0, 0.5, 0.5]], "relaxed_in": "r²SCAN", "starting_structure": "a calculated one from the Alexandria database"}, "ground_state": {"method": "r²SCAN", "program": "dft", "energy_above_hull_meV_per_atom": 77, "magnetic_order": "none"}, "notes_on_the_results": {"notes": ["By Löwdin's projections, Cu's d orbitals hold 9.68 electrons, and dxy + dx²−y² − (dxz + dyz)/2 − dz² is −0.02, with z along the axis of Vzz. These counts move charge from anions to cations, so they compare only between sites with like neighbours, and to about 0.03 electron. A positive imbalance makes Vzz more positive, but uneven p orbitals, which aren't counted, often outweigh it.", "At Zr and Al, a coarser mesh of k-points may change the gradient by up to a quarter, or by 0.04 × 10²¹ V/m² where it is small.", "The remaining notes are on the crystal's structure and ground state.", "The crystal lies 77 meV per atom above another structure of this formula, one from Alexandria in space group R-3m."]}, "run_times": {"this_property": ["r²SCAN single point with electric field gradients (4 atoms, 15,200 k-points): 12 s on 16 vCPUs (AMD EPYC).", "r²SCAN single point with electric field gradients (4 atoms, 5,880 k-points): 23 s on 4 vCPUs (Intel Xeon).", "r²SCAN single point (4 atoms, 3,168 k-points): 20 s on 4 vCPUs (Intel Xeon).", "Together these used 6.1 vCPU-minutes."]}}